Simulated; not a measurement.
{"material": "TaNi₂ on 3C-SiC(001)", "family": "contacts to silicon carbide", "design": {"semiconductor": "3C-SiC", "face": "(001)", "contact": "TaNi2"}, "name": "TaNi₂ on 3C-SiC(001)", "semiconductor": "3C-SiC", "semiconductor_face": "(001)", "contact": "TaNi2", "contact_structure": "relaxed from COD 1522278", "contact_space_group": "I4/mmm", "spin": "none, so any magnetic order is left out", "terminating_element": null, "segregated_element": null, "method": "Periodic cells of alternating semiconductor and contact, each with two interfaces and its own orientation of the contact, which takes the strain. The learned potential PET-MAD chose each cell's endings and arrangement. Our DFT code then relaxed all but the semiconductor's middle in r²SCAN (PAW, 480 eV). A barrier joins r²SCAN's Fermi level to the bulk's HSE06 band edges through the electrostatic potential in that middle, with spin–orbit coupling in the valence edge. It and the interface energy are means of the cell's two interfaces. The interface energy is against the bulk semiconductor and the strained contact, whose strain energy is the learned potential's, at the chemical potentials given, which are in the middle of any range that is left free, and against the pure element for any added atoms. That with no reservoir has each cell at the potentials that favour it least, of those that the two crystals allow. A relaxation has settled once its forces are under 0.12 eV/Å and the next step promises under 0.03 eV, or once they are under 0.35 eV/Å and two steps have gained under 0.03 eV.", "check_against_measurements": {"summary": "This method failed its comparison with measurements on such contacts. Against 8 published barriers of cleanly laid or reacted contacts on bare 6H-SiC, it was 0.39 eV off (root mean square), and 0.18 eV too high on average. Seven more, on oxygen-covered 3C-SiC, were 0.71 eV too low. Over all 15, the difference between two contacts was 0.51 eV off, which is worse than the 0.41 eV of predicting none, and had the right sign in only 12 of 23 pairs that differ by 0.2 eV or more. Most compounds, and interface energies, are unchecked. The calculated gaps are 0.11 to 0.14 eV under the measured ones in Hara's thesis (Kyoto University). So these values are this method's, and aren't known to be a real contact's.", "properties": {}}, "notes": ["every interface is clean and at 0 K; the search lets the outer 3 to 4 Å of each crystal mix, which for a reactive metal can take up most or all of the contact, as that may be only 11 Å thick", "the search is short and can miss the lowest arrangement, and the barriers have no image lowering or band bending", "the k-mesh is shifted to leave out the zone's centre, so states at a band's very edge aren't sampled; a negative barrier means that the Fermi level lies in the band, and its size is rough", "VASP supplied the band edges' small steps from the k-mesh to the true extrema, and the spin–orbit shift"], "electron_barrier_eV": 0.67, "hole_barrier_eV": 1.55, "hse06_band_gap_eV": 2.22, "interface_energy_J_per_m2": 1.17, "interface_energy_with_no_reservoir_J_per_m2": 1.7, "values_are": "means over the cells", "cells_without_a_result": 0, "barrier_standard_error_eV": 0.19, "barrier_standard_error_is": "from the 0.27 eV by which such a contact's cells usually scatter", "chemical_potentials_against_the_elements_eV": {"Si": -0.36, "C": -0.36, "Ta": -0.48, "Ni": -0.24}, "cells": [{"contact_face": "(112)", "contact_strains_percent": [-2.1, -3.3], "area_angstrom2": 37.9, "formula": "C36Ni30Si42Ta12", "electron_barrier_eV": 0.6, "hole_barrier_eV": 1.62, "interface_energy_J_per_m2": 1.05, "k_mesh": [4, 4, 1], "largest_force_eV_per_angstrom": 0.103, "relaxation_settled": true, "thickest_mixed_layer_angstrom": 0.0, "contact_atoms": 42, "contact_atoms_over_3.6_angstrom_from_the_semiconductors": 26, "structure_from_the_learned_potential": {"lattice_angstrom": [[6.157, 0.0, 0.0], [0.0, 6.157, 0.0], [0.235, -2.87, 35.872]], "species": ["Ni", "Ni", "Ni", "Ni", "Ta", "Ta", "Ni", "Ni", "Ni", "Ni", "Si", "Ni", "Si", "Si", "Si", "Si", "C", "C", "C", "C", "Si", "Si", "Si", "Si", "C", "C", "C", "C", "Si", "Si", "Si", "Si", "C", "C", "C", "C", "Si", "Si", "Si", "Si", "C", "C", "C", "C", "Si", "Si", "Si", "Si", "C", "C", "C", "C", "Si", "Si", "Si", "Si", "C", "C", "C", "C", "Si", "Si", "Si", "Si", "C", "C", "C", "C", "Si", "Si", "Si", "Si", "C", "C", "C", "C", "Si", "Si", "Si", "Si", "C", "C", "C", "C", "Si", "Si", "Si", "Si", "Ni", "Si", "Ni", "Ni", "Ni", "Ni", "Ta", "Ta", "Ni", "Ni", "Ni", "Ni", "Ta", "Ta", "Ni", "Ni", "Ni", "Ni", "Ta", "Ta", "Ni", "Ni", "Ni", "Ni", "Ta", "Ta", "Ni", "Ni", "Ni", "Ni", "Ta", "Ta"], "cartesian_positions_angstrom": [[0.256, 1.703, -14.62], [3.346, 4.77, -14.599], [2.744, 1.088, -14.466], [5.836, 4.196, -14.441], [1.871, 3.214, -13.362], [4.884, 0.231, -13.358], [4.363, 2.729, -13.124], [1.219, 5.738, -12.954], [3.375, 4.803, -12.062], [0.215, 1.802, -12.056], [5.869, 4.162, -12.074], [2.826, 1.185, -12.041], [4.588, 1.526, -10.507], [1.72, 4.647, -10.444], [1.545, 1.551, -10.315], [4.485, 4.629, -10.207], [1.548, 3.112, -9.271], [4.597, 3.035, -9.263], [1.535, 6.149, -9.265], [4.63, 0.042, -9.245], [6.156, 3.082, -8.192], [0.006, 6.162, -8.173], [3.078, 0.014, -8.165], [3.071, 3.074, -8.162], [6.15, 4.618, -7.091], [0.009, 1.546, -7.088], [3.081, 4.622, -7.083], [3.07, 1.543, -7.071], [1.536, 4.618, -5.994], [4.622, 1.543, -5.993], [4.618, 4.619, -5.99], [1.536, 1.542, -5.983], [1.537, -0.001, -4.9], [1.538, 3.082, -4.899], [4.619, 0.003, -4.902], [4.618, 3.08, -4.901], [3.079, 3.079, -3.81], [3.079, 0.0, -3.81], [6.157, 3.079, -3.81], [6.157, 0.0, -3.81], [3.079, 4.618, -2.721], [3.079, 1.539, -2.721], [6.157, 4.618, -2.721], [6.157, 1.539, -2.721], [4.618, 1.539, -1.633], [4.618, 4.618, -1.633], [1.539, 1.539, -1.633], [1.539, 4.618, -1.633], [4.618, 3.079, -0.544], [4.618, 0.0, -0.544], [1.539, 3.079, -0.544], [1.539, 0.0, -0.544], [0.0, 0.0, 0.544], [0.0, 3.079, 0.544], [3.079, 0.0, 0.544], [3.079, 3.079, 0.544], [0.0, 1.539, 1.633], [0.0, 4.618, 1.633], [3.079, 1.539, 1.633], [3.079, 4.618, 1.633], [1.539, 4.618, 2.721], [1.539, 1.539, 2.721], [4.618, 4.618, 2.721], [4.618, 1.539, 2.721], [1.539, 0.0, 3.81], [1.539, 3.079, 3.81], [4.618, 0.0, 3.81], [4.618, 3.079, 3.81], [3.078, 3.079, 4.895], [3.078, -0.006, 4.903], [6.158, 3.079, 4.904], [6.158, -0.002, 4.901], [3.079, 1.544, 5.982], [6.156, 1.534, 5.994], [0.004, 4.621, 6.0], [3.075, 4.606, 5.997], [1.549, 1.542, 7.073], [4.609, 1.536, 7.077], [4.618, 4.609, 7.081], [1.54, 4.614, 7.101], [4.582, 6.14, 8.155], [4.632, 3.08, 8.174], [1.588, 0.016, 8.172], [1.51, 3.064, 8.181], [6.152, 0.127, 9.116], [3.073, 3.069, 9.222], [6.131, 2.897, 9.355], [3.097, 0.027, 9.415], [3.447, 1.786, 10.945], [0.469, 4.899, 10.979], [2.827, 4.397, 10.962], [5.984, 1.236, 10.972], [5.051, 3.395, 11.859], [1.903, 0.25, 12.03], [4.402, 5.885, 12.266], [1.42, 2.74, 12.271], [0.438, 4.932, 13.348], [3.546, 1.866, 13.372], [6.019, 1.265, 13.508], [2.929, 4.354, 13.529], [5.102, 3.431, 14.484], [2.022, 0.358, 14.528], [4.496, 5.906, 14.837], [1.414, 2.824, 14.843], [0.452, 4.943, 15.925], [3.535, 1.866, 15.939], [2.917, 4.319, 16.307], [5.99, 1.249, 16.309], [2.024, 0.353, 17.276], [5.102, 3.436, 17.265], [4.487, 5.901, 17.502], [1.41, 2.817, 17.513], [0.524, 5.003, 18.467], [3.598, 1.933, 18.474], [6.061, 1.311, 18.853], [2.979, 4.386, 18.841], [2.02, 0.349, 19.939], [5.097, 3.426, 19.941], [4.489, 5.899, 20.252], [1.415, 2.82, 20.293]]}, "structure_relaxed_in_r2scan": {"lattice_angstrom": [[6.157, 0.0, 0.0], [0.0, 6.157, 0.0], [0.265, -2.89, 35.9]], "species": ["Ni", "Ni", "Ni", "Ni", "Ta", "Ta", "Ni", "Ni", "Ni", "Ni", "Si", "Ni", "Si", "Si", "Si", "Si", "C", "C", "C", "C", "Si", "Si", "Si", "Si", "C", "C", "C", "C", "Si", "Si", "Si", "Si", "C", "C", "C", "C", "Si", "Si", "Si", "Si", "C", "C", "C", "C", "Si", "Si", "Si", "Si", "C", "C", "C", "C", "Si", "Si", "Si", "Si", "C", "C", "C", "C", "Si", "Si", "Si", "Si", "C", "C", "C", "C", "Si", "Si", "Si", "Si", "C", "C", "C", "C", "Si", "Si", "Si", "Si", "C", "C", "C", "C", "Si", "Si", "Si", "Si", "Ni", "Si", "Ni", "Ni", "Ni", "Ni", "Ta", "Ta", "Ni", "Ni", "Ni", "Ni", "Ta", "Ta", "Ni", "Ni", "Ni", "Ni", "Ta", "Ta", "Ni", "Ni", "Ni", "Ni", "Ta", "Ta", "Ni", "Ni", "Ni", "Ni", "Ta", "Ta"], "cartesian_positions_angstrom": [[0.281, 1.758, -14.675], [3.361, 4.852, -14.657], [2.717, 1.126, -14.444], [5.83, 4.216, -14.402], [1.894, 3.269, -13.397], [4.885, 0.3, -13.398], [4.366, 2.763, -13.114], [1.227, 5.773, -12.968], [3.374, 4.844, -12.075], [0.242, 1.846, -12.088], [5.887, 4.205, -12.068], [2.838, 1.238, -12.04], [4.578, 1.504, -10.512], [1.7, 4.62, -10.431], [1.555, 1.532, -10.318], [4.501, 4.611, -10.215], [1.554, 3.094, -9.271], [4.6, 3.02, -9.274], [1.525, 6.13, -9.269], [4.629, 0.025, -9.255], [6.157, 3.07, -8.195], [0.002, 6.145, -8.171], [3.075, 0.002, -8.172], [3.074, 3.061, -8.163], [6.149, 4.605, -7.088], [0.008, 1.535, -7.09], [3.082, 4.613, -7.084], [3.072, 1.531, -7.074], [1.536, 4.612, -5.996], [4.622, 1.536, -5.994], [4.618, 4.614, -5.991], [1.535, 1.536, -5.987], [1.537, -0.005, -4.902], [1.539, 3.077, -4.9], [4.619, -0.002, -4.902], [4.618, 3.075, -4.901], [3.079, 3.079, -3.81], [3.079, 0.0, -3.81], [6.157, 3.079, -3.81], [6.157, 0.0, -3.81], [3.079, 4.618, -2.721], [3.079, 1.539, -2.721], [6.157, 4.618, -2.721], [6.157, 1.539, -2.721], [4.618, 1.539, -1.633], [4.618, 4.618, -1.633], [1.539, 1.539, -1.633], [1.539, 4.618, -1.633], [4.618, 3.079, -0.544], [4.618, 0.0, -0.544], [1.539, 3.079, -0.544], [1.539, 0.0, -0.544], [0.0, 0.0, 0.544], [0.0, 3.079, 0.544], [3.079, 0.0, 0.544], [3.079, 3.079, 0.544], [0.0, 1.539, 1.633], [0.0, 4.618, 1.633], [3.079, 1.539, 1.633], [3.079, 4.618, 1.633], [1.539, 4.618, 2.721], [1.539, 1.539, 2.721], [4.618, 4.618, 2.721], [4.618, 1.539, 2.721], [1.539, 0.0, 3.81], [1.539, 3.079, 3.81], [4.618, 0.0, 3.81], [4.618, 3.079, 3.81], [3.08, 3.081, 4.896], [3.08, -0.005, 4.902], [6.16, 3.08, 4.904], [6.16, -0.001, 4.899], [3.086, 1.544, 5.982], [6.162, 1.534, 5.992], [0.013, 4.624, 5.995], [3.083, 4.608, 5.998], [1.557, 1.541, 7.071], [4.616, 1.54, 7.079], [4.631, 4.614, 7.078], [1.549, 4.615, 7.102], [4.594, 6.143, 8.161], [4.647, 3.089, 8.175], [1.598, 0.014, 8.18], [1.525, 3.061, 8.177], [6.166, 0.113, 9.121], [3.088, 3.058, 9.223], [6.156, 2.916, 9.338], [3.115, 0.035, 9.417], [3.394, 1.773, 10.942], [0.424, 4.882, 10.974], [2.781, 4.37, 10.992], [5.941, 1.236, 10.982], [5.014, 3.384, 11.87], [1.869, 0.244, 12.015], [4.334, 5.878, 12.302], [1.367, 2.713, 12.301], [0.422, 4.931, 13.305], [3.51, 1.888, 13.346], [5.946, 1.238, 13.561], [2.884, 4.319, 13.576], [5.084, 3.448, 14.463], [2.007, 0.373, 14.492], [4.437, 5.87, 14.905], [1.348, 2.798, 14.909], [0.471, 4.994, 15.862], [3.544, 1.908, 15.882], [2.877, 4.308, 16.351], [5.954, 1.237, 16.354], [2.04, 0.393, 17.204], [5.128, 3.478, 17.183], [4.448, 5.883, 17.6], [1.377, 2.793, 17.613], [0.54, 5.038, 18.44], [3.618, 1.97, 18.454], [6.02, 1.289, 18.935], [2.943, 4.368, 18.922], [2.056, 0.407, 19.893], [5.144, 3.48, 19.894], [4.488, 5.905, 20.308], [1.411, 2.829, 20.338]]}}, {"contact_face": "(001)", "contact_strains_percent": [-2.1, -2.1], "area_angstrom2": 37.9, "formula": "C36Ni32Si40Ta16", "electron_barrier_eV": 0.75, "hole_barrier_eV": 1.47, "interface_energy_J_per_m2": 1.3, "k_mesh": [4, 4, 1], "largest_force_eV_per_angstrom": 0.051, "relaxation_settled": true, "thickest_mixed_layer_angstrom": 0.0, "contact_atoms": 48, "contact_atoms_over_3.6_angstrom_from_the_semiconductors": 32, "structure_from_the_learned_potential": {"lattice_angstrom": [[6.157, 0.0, 0.0], [0.0, 6.157, 0.0], [1.549, 1.529, 37.591]], "species": ["Ni", "Ni", "Ni", "Ni", "Ta", "Ta", "Ta", "Ta", "Ni", "Ni", "Ni", "Ni", "Si", "Si", "Si", "Si", "C", "C", "C", "C", "Si", "Si", "Si", "Si", "C", "C", "C", "C", "Si", "Si", "Si", "Si", "C", "C", "C", "C", "Si", "Si", "Si", "Si", "C", "C", "C", "C", "Si", "Si", "Si", "Si", "C", "C", "C", "C", "Si", "Si", "Si", "Si", "C", "C", "C", "C", "Si", "Si", "Si", "Si", "C", "C", "C", "C", "Si", "Si", "Si", "Si", "C", "C", "C", "C", "Si", "Si", "Si", "Si", "C", "C", "C", "C", "Si", "Si", "Si", "Si", "Ni", "Ni", "Ni", "Ni", "Ta", "Ta", "Ta", "Ta", "Ni", "Ni", "Ni", "Ni", "Ni", "Ni", "Ni", "Ni", "Ta", "Ta", "Ta", "Ta", "Ni", "Ni", "Ni", "Ni", "Ni", "Ni", "Ni", "Ni", "Ta", "Ta", "Ta", "Ta", "Ni", "Ni", "Ni", "Ni"], "cartesian_positions_angstrom": [[6.068, 1.542, -14.694], [6.068, 4.62, -14.694], [3.172, 1.542, -14.694], [3.172, 4.62, -14.694], [1.542, 6.158, -13.488], [1.542, 3.08, -13.488], [4.62, 6.156, -13.265], [4.62, 3.077, -13.264], [0.155, 4.62, -12.074], [0.155, 1.542, -12.074], [2.926, 1.541, -12.074], [2.926, 4.62, -12.074], [4.617, 1.544, -10.443], [4.617, 4.623, -10.443], [1.54, 1.544, -10.307], [1.54, 4.622, -10.307], [4.616, 3.084, -9.298], [4.616, 0.005, -9.297], [1.539, 0.004, -9.221], [1.539, 3.083, -9.22], [6.138, 3.082, -8.173], [3.096, 0.005, -8.173], [6.139, 0.005, -8.173], [3.096, 3.082, -8.173], [3.089, 4.622, -7.084], [6.147, 4.622, -7.084], [3.089, 1.543, -7.082], [6.147, 1.543, -7.083], [1.539, 4.62, -5.998], [1.539, 1.541, -5.997], [4.618, 1.542, -5.983], [4.618, 4.62, -5.985], [1.539, 0.001, -4.905], [1.539, 3.081, -4.905], [4.617, 0.001, -4.896], [4.617, 3.081, -4.896], [3.079, 3.079, -3.81], [3.079, 0.0, -3.81], [6.157, 3.079, -3.81], [6.157, 0.0, -3.81], [3.079, 4.618, -2.721], [3.079, 1.539, -2.721], [6.157, 4.618, -2.721], [6.157, 1.539, -2.721], [4.618, 1.539, -1.633], [4.618, 4.618, -1.633], [1.539, 1.539, -1.633], [1.539, 4.618, -1.633], [4.618, 3.079, -0.544], [4.618, 0.0, -0.544], [1.539, 3.079, -0.544], [1.539, 0.0, -0.544], [0.0, 0.0, 0.544], [0.0, 3.079, 0.544], [3.079, 0.0, 0.544], [3.079, 3.079, 0.544], [0.0, 1.539, 1.633], [0.0, 4.618, 1.633], [3.079, 1.539, 1.633], [3.079, 4.618, 1.633], [1.539, 4.618, 2.721], [1.539, 1.539, 2.721], [4.618, 4.618, 2.721], [4.618, 1.539, 2.721], [1.539, 0.0, 3.81], [1.539, 3.079, 3.81], [4.618, 0.0, 3.81], [4.618, 3.079, 3.81], [3.079, 3.077, 4.906], [3.079, -0.002, 4.896], [6.158, 3.077, 4.906], [6.157, -0.002, 4.896], [0.0, 1.528, 5.993], [0.001, 4.624, 5.993], [3.079, 1.528, 5.994], [3.079, 4.624, 5.994], [4.619, 4.632, 7.083], [1.54, 1.518, 7.083], [1.54, 4.632, 7.083], [4.619, 1.518, 7.084], [4.618, 3.075, 8.131], [1.539, 3.075, 8.131], [1.54, 6.153, 8.207], [4.618, 6.153, 8.208], [0.0, 3.075, 9.217], [3.079, 3.075, 9.217], [0.002, -0.003, 9.353], [3.08, -0.003, 9.353], [0.012, 1.688, 10.98], [3.085, 1.688, 10.98], [0.009, 4.46, 10.981], [3.087, 4.46, 10.981], [4.628, 6.153, 12.171], [1.55, 6.153, 12.173], [4.628, 3.074, 12.393], [1.549, 3.075, 12.396], [0.008, 4.706, 13.602], [3.092, 4.706, 13.602], [3.09, 1.444, 13.602], [0.012, 1.444, 13.602], [1.549, -0.004, 14.936], [1.549, 3.077, 14.924], [4.629, -0.001, 14.938], [4.629, 3.074, 14.924], [0.012, 1.533, 16.256], [0.011, 4.616, 16.256], [3.09, 1.533, 16.255], [3.09, 4.616, 16.254], [1.552, 6.152, 17.589], [1.551, 3.074, 17.582], [4.628, 6.152, 17.589], [4.628, 3.073, 17.582], [0.011, 1.536, 18.911], [0.01, 4.612, 18.911], [3.089, 1.536, 18.916], [3.09, 4.612, 18.916], [4.632, 3.072, 20.242], [4.632, 6.15, 20.24], [1.549, 3.072, 20.242], [1.549, 6.15, 20.24], [0.012, 1.532, 21.562], [0.012, 4.611, 21.562], [3.091, 1.532, 21.572], [3.091, 4.611, 21.572]]}, "structure_relaxed_in_r2scan": {"lattice_angstrom": [[6.157, 0.0, 0.0], [0.0, 6.157, 0.0], [1.55, 1.534, 37.595]], "species": ["Ni", "Ni", "Ni", "Ni", "Ta", "Ta", "Ta", "Ta", "Ni", "Ni", "Ni", "Ni", "Si", "Si", "Si", "Si", "C", "C", "C", "C", "Si", "Si", "Si", "Si", "C", "C", "C", "C", "Si", "Si", "Si", "Si", "C", "C", "C", "C", "Si", "Si", "Si", "Si", "C", "C", "C", "C", "Si", "Si", "Si", "Si", "C", "C", "C", "C", "Si", "Si", "Si", "Si", "C", "C", "C", "C", "Si", "Si", "Si", "Si", "C", "C", "C", "C", "Si", "Si", "Si", "Si", "C", "C", "C", "C", "Si", "Si", "Si", "Si", "C", "C", "C", "C", "Si", "Si", "Si", "Si", "Ni", "Ni", "Ni", "Ni", "Ta", "Ta", "Ta", "Ta", "Ni", "Ni", "Ni", "Ni", "Ni", "Ni", "Ni", "Ni", "Ta", "Ta", "Ta", "Ta", "Ni", "Ni", "Ni", "Ni", "Ni", "Ni", "Ni", "Ni", "Ta", "Ta", "Ta", "Ta", "Ni", "Ni", "Ni", "Ni"], "cartesian_positions_angstrom": [[6.069, 1.54, -14.689], [6.069, 4.617, -14.689], [3.169, 1.539, -14.689], [3.168, 4.618, -14.689], [1.54, 6.157, -13.508], [1.54, 3.078, -13.508], [4.619, 6.156, -13.277], [4.618, 3.077, -13.277], [0.167, 4.618, -12.077], [0.167, 1.539, -12.076], [2.913, 1.539, -12.076], [2.913, 4.618, -12.077], [4.618, 1.54, -10.444], [4.618, 4.619, -10.444], [1.54, 1.54, -10.299], [1.54, 4.619, -10.299], [4.618, 3.08, -9.307], [4.618, 0.001, -9.307], [1.54, 0.001, -9.229], [1.54, 3.08, -9.228], [6.138, 3.079, -8.178], [3.099, 0.001, -8.178], [6.138, 0.001, -8.178], [3.099, 3.08, -8.177], [3.089, 4.618, -7.086], [6.147, 4.619, -7.086], [3.089, 1.54, -7.086], [6.147, 1.54, -7.086], [1.54, 4.618, -6.0], [1.54, 1.54, -6.001], [4.618, 1.54, -5.987], [4.618, 4.618, -5.987], [1.539, 0.0, -4.906], [1.539, 3.079, -4.906], [4.618, 0.0, -4.898], [4.618, 3.079, -4.897], [3.079, 3.079, -3.81], [3.079, 0.0, -3.81], [6.157, 3.079, -3.81], [6.157, 0.0, -3.81], [3.079, 4.618, -2.721], [3.079, 1.539, -2.721], [6.157, 4.618, -2.721], [6.157, 1.539, -2.721], [4.618, 1.539, -1.633], [4.618, 4.618, -1.633], [1.539, 1.539, -1.633], [1.539, 4.618, -1.633], [4.618, 3.079, -0.544], [4.618, 0.0, -0.544], [1.539, 3.079, -0.544], [1.539, 0.0, -0.544], [0.0, 0.0, 0.544], [0.0, 3.079, 0.544], [3.079, 0.0, 0.544], [3.079, 3.079, 0.544], [0.0, 1.539, 1.633], [0.0, 4.618, 1.633], [3.079, 1.539, 1.633], [3.079, 4.618, 1.633], [1.539, 4.618, 2.721], [1.539, 1.539, 2.721], [4.618, 4.618, 2.721], [4.618, 1.539, 2.721], [1.539, 0.0, 3.81], [1.539, 3.079, 3.81], [4.618, 0.0, 3.81], [4.618, 3.079, 3.81], [3.079, 3.078, 4.907], [3.079, -0.001, 4.896], [6.157, 3.078, 4.907], [6.157, -0.001, 4.896], [0.0, 1.528, 5.994], [0.0, 4.626, 5.994], [3.079, 1.528, 5.994], [3.079, 4.626, 5.994], [4.618, 4.635, 7.085], [1.54, 1.519, 7.086], [1.54, 4.635, 7.085], [4.618, 1.519, 7.086], [4.618, 3.077, 8.137], [1.54, 3.077, 8.138], [1.54, 6.155, 8.213], [4.618, 6.155, 8.214], [0.0, 3.076, 9.208], [3.079, 3.076, 9.207], [0.001, -0.003, 9.351], [3.079, -0.003, 9.351], [0.008, 1.702, 10.983], [3.086, 1.702, 10.983], [0.007, 4.45, 10.984], [3.087, 4.45, 10.983], [4.628, 6.154, 12.184], [1.55, 6.154, 12.184], [4.627, 3.075, 12.414], [1.549, 3.075, 12.414], [0.009, 4.703, 13.596], [3.089, 4.704, 13.596], [3.088, 1.446, 13.596], [0.01, 1.447, 13.596], [1.55, -0.005, 14.909], [1.55, 3.075, 14.908], [4.628, -0.004, 14.909], [4.628, 3.074, 14.908], [0.011, 1.53, 16.257], [0.01, 4.618, 16.257], [3.089, 1.531, 16.258], [3.089, 4.618, 16.258], [1.549, 6.152, 17.595], [1.549, 3.074, 17.595], [4.63, 6.153, 17.595], [4.629, 3.073, 17.595], [0.012, 1.533, 18.906], [0.01, 4.614, 18.906], [3.089, 1.533, 18.906], [3.09, 4.613, 18.906], [4.633, 3.073, 20.243], [4.633, 6.152, 20.244], [1.546, 3.073, 20.243], [1.546, 6.152, 20.244], [0.012, 1.534, 21.593], [0.011, 4.612, 21.592], [3.089, 1.534, 21.593], [3.09, 4.612, 21.593]]}}], "notes_on_the_results": {"notes": ["the search could add or remove atoms at the chemical potentials given, as if from a reservoir, and the interface energy includes what that gained; had the two crystals been their only source, with pure elements left over, the same cells would give 1.70 J/m², or less if those elements reacted in turn"]}, "run_times": ["structure search with the learned potential PET-MAD, 3 runs (120 to 141 atoms): 568 to 720 s each on 16 vCPUs (AMD EPYC).", "r²SCAN relaxation in our DFT code, 2 runs (120 to 124 atoms): 51 to 54 s each on 16 vCPUs (AMD EPYC, Intel Xeon).", "r²SCAN single point in our DFT code (120 atoms): 300 s on 16 vCPUs (AMD EPYC).", "r²SCAN single point in our DFT code (124 atoms): 83 s on 16 vCPUs (Intel Xeon)."]}